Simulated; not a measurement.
{"film": "amorphous In–Ga oxide (In:Ga = 3:1)", "defect": "an oxygen vacancy", "method": "Plane-wave PAW DFT in VASP 6.6.1, with the potentials In_d, Ga_d_GW, Zn, O and H, at 450 eV, in a periodic amorphous cell of about 72 metal atoms, made self-consistent at the one k-point (¼, ¼, ¼). Each run begins with a rough one in PBEsol, which in a charged cell gives a BRMIX warning, as it starts from neutral atoms. Every run is a single point at a structure that r²SCAN relaxed in our DFT code, in a cell that a learned potential had quenched. A defect's structure is a minimum from a search about one site. It needn't be the lowest there, nor its charge the stable one. The cell has one defect for about 100 O, and a uniform background cancels any charge. Its O are matched to the perfect film's by the least movement, which also names any vacant site, and a distance from the defect is from the nearest of that site and its H. r²SCAN and LAK are meta-GGAs, and HSE06 is a screened hybrid. A quadrupole coupling, as NMR sees it, is C_Q = eQV_zz/h, where V_zz is the largest principal value in size of the electric field gradient at the nucleus, with the atoms at rest and no spin. η is that tensor's asymmetry, from 0 to 1, and near 1 the sign of C_Q means little. Q is 2.85783 for ²H, −25.58 for ¹⁷O, 772 for ¹¹⁵In, 107 for ⁷¹Ga and 122 for ⁶⁷Zn, in mb (Pyykkö, Mol. Phys. 116, 1328, 2018), the last good to 8%. The cores are frozen, so their polarisation is left out. The atoms described are any H, any hydroxyl's O, the nearest metal to any H on metal and, where electrons are trapped, the nearby metal or pair of metals whose spheres gain most s electrons in r²SCAN. Beside an H, those must also match the metals that hold the electrons in our DFT code. If that leaves no O or no metal, the most changed one is added, which is that within 4 Å whose 1s level the defect moves most, up or down. In, Ga and Zn count as bonded to O within 2.65, 2.35 and 2.5 Å, and to H within 2.45, 2.2 and 2.25, and H to O within 1.3.", "film's_making": "The film is modelled by 8 cubic, periodic and stoichiometric cells of 180 atoms, with no surface and no hydrogen of their own. A learned potential cooled each from a melt, at 10 K/ps from 1,900 to 700 K, at no pressure. r²SCAN relaxed the cells to zero pressure, though a cube keeps a shear stress of about 1 GPa, and aged them: it put a vacancy (neutral, and +2) or a proton at each O, or a hydride beside each metal atom, relaxed, undid that and relaxed again, and kept any form that was over 0.04 eV lower with no O–O or metal–metal bond. A wider search can still find lower ones. A sputtered or ALD film isn't made so, and its structure may differ.", "known_errors": "Against PySCF's r²SCAN with all electrons in 11 small molecules, the gradients at In, Ga and Zn were on average 10 to 12% too small with the usual potentials, and 2 to 4% with semicore ones, which free the next s and p shells. With either they were about 4% too small at O, and 3% too large at H. In four cells of amorphous InGaZnO₄, semicore potentials raised In's by 10%, Ga's by 9% and Zn's by 4%. No value here is corrected for that. In five defects' cells with the usual potentials, a cutoff of 600 eV or four k-points moved an element's in r²SCAN by under 1% on average. No larger cell was tried, and no second code has repeated a film.", "lab_check": "Against seven measured couplings of Zn, Ga and O in crystalline oxides and hydroxides, r²SCAN's median miss was 20%, which misses our bar of 15%, LAK's 20% and HSE06's 18%. r²SCAN's were 20 to 26% too small at three Ga, 43% at the one Zn, and up to 17% too large at three O. With semicore potentials, which we tried afterwards, its median miss was 18%. We found none at In or H, or in a film.", "series": "Quadrupole couplings: oxygen vacancies in amorphous In–Ga oxide (In:Ga = 3:1)", "cell": {"name": "cell 5, site 76", "atoms_with_no_defect": "In54 Ga18 O108", "side_Å": 13.21, "film's_density_g/cm³": 6.51}, "charge": "+2", "metals_about_the_vacant_site_in_the_perfect_film": "In3Ga", "atoms_within_4_Å_of_the_defect_or_described_below,_by_their_numbers_in_this_cell,_xyz_in_Å": "the vacant site: 0.00 0.00 0.00; O 170: -1.21 -1.15 -0.79; In 13: 0.58 -0.26 -2.00; O 118: 1.73 -1.46 -0.65; Ga 68: -2.15 -0.69 0.76; In 16: 1.09 2.07 0.73; O 103: 1.59 1.54 -1.27; In 9: 0.35 -2.68 0.31; O 123: -1.69 0.09 2.36; O 154: 2.56 0.58 1.26; O 79: -2.75 1.02 -0.11; O 106: -0.72 1.38 -2.71; O 176: -1.38 -2.52 1.47; O 109: 0.57 1.69 2.74; O 87: 1.10 -2.02 2.41; Ga 63: 3.22 -0.85 0.26; O 81: -0.47 3.39 0.31; In 8: -1.70 2.78 -1.30; In 21: 1.65 -0.12 3.10; Ga 56: -1.81 -2.40 -2.10; O 102: -0.67 -1.45 -3.31; Ga 59: -1.20 1.64 3.18", "nuclei": [{"nucleus": "¹⁷O of atom 170", "is": "the most changed O within 4 Å", "neighbours_(and_how_many_O_each_metal_has)": "Ga at 1.87 Å (5 O), Ga at 1.92 Å (4 O), In at 2.33 Å (6 O), In at 2.45 Å (6 O)", "from_the_defect_Å": 1.84, "in_the_perfect_film": "Ga at 1.81 Å (4 O), Ga at 1.87 Å (5 O), In at 2.20 Å (6 O)", "moved_from_there_Å": 1.38, "in_the_perfect_film_in_r²SCAN": {"C_Q_MHz": 5.48, "η": 0.62}, "C_Q_MHz": {"r²SCAN": 5.08, "LAK": 4.93, "HSE06": 5.16}, "η": {"r²SCAN": 0.28, "LAK": 0.32, "HSE06": 0.26}}, {"nucleus": "⁷¹Ga of atom 68", "is": "the most changed metal within 4 Å", "neighbours": "O at 1.84, 1.87, 1.91, 2.01 and 2.10 Å; nearest metal In at 3.04 Å", "from_the_defect_Å": 2.38, "in_the_perfect_film": "O at 1.85, 1.87, 1.87, 2.02 and 2.04 Å; nearest metal In at 3.11 Å", "moved_from_there_Å": 0.54, "in_the_perfect_film_in_r²SCAN": {"C_Q_MHz": -14.8, "η": 0.19}, "C_Q_MHz": {"r²SCAN": -18.2, "LAK": -18.4, "HSE06": -18.9}, "η": {"r²SCAN": 0.57, "LAK": 0.56, "HSE06": 0.56}}], "other_atoms_within_4_Å": {"columns": "the atom (and its neighbours), its distance from the defect in Å, C_Q in MHz in the perfect film in r²SCAN, the same here in r²SCAN, LAK and HSE06, and η here in r²SCAN", "rows": ["In 13 (6 O) 2.10 -193 78 75 82 0.82", "O 118 (In2Ga) 2.36 4.97 5.12 4.64 5.39 0.54", "In 16 (5 O, was 6 O) 2.45 -46 207 204 222 0.12", "O 103 (In4, was In5) 2.55 -1.38 -2.51 -2.41 -2.61 0.80", "In 9 (6 O) 2.72 -216 -160 -160 -168 0.55", "O 123 (InGa2) 2.91 4.89 4.55 4.31 4.72 0.96", "O 154 (In3Ga) 2.92 1.93 1.88 1.87 1.90 0.46", "O 79 (In3Ga) 2.94 2.11 1.92 1.81 1.99 0.60", "O 106 (In4) 3.13 -2.71 -2.97 -2.79 -3.14 0.47", "O 176 (In3Ga) 3.22 2.63 -1.46 -1.35 -1.57 0.88", "O 109 (In2Ga) 3.27 3.95 3.73 3.37 3.94 0.37", "O 87 (In4) 3.34 -2.26 -2.34 -2.18 -2.49 0.27", "Ga 63 (4 O) 3.34 11.9 10.4 10.4 11.1 0.53", "O 81 (In3Ga) 3.44 -3.04 3.47 3.31 3.57 0.58", "In 8 (6 O) 3.51 -180 -231 -230 -241 0.27", "In 21 (5 O) 3.52 142 163 162 170 0.67", "Ga 56 (4 O) 3.67 17.5 -23.6 -23.8 -24.7 0.88", "O 102 (In3Ga) 3.68 2.44 2.14 2.00 2.25 0.36", "Ga 59 (4 O) 3.77 -10.2 -6.0 -5.9 -6.1 0.92"]}, "run_times": ["r²SCAN ground state, with core levels and field gradients, in VASP, 2 runs (179 to 180 atoms): 562 to 689 s each on 16 vCPUs (AMD EPYC).", "LAK ground state, with core levels and field gradients, in VASP (179 atoms): 807 s on 16 vCPUs (Intel Xeon).", "HSE06 ground state, with core levels and field gradients, in VASP (179 atoms): 3,190 s on 16 vCPUs (AMD EPYC)."]}